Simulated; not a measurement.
{"formula": "CsSe2", "space_group": "C2/c", "property": "optical response and colour of a metal", "method": {"name": "r²SCAN+rVV10", "program": "dft", "known_error": "In our tests on 21 metals, its reflectance near 633 nm missed the measured one by 4 percentage points in the median, but by 19 to 28 in copper, TiN and AuAl₂, and in an earlier test by 38 in VN."}, "notes": ["The spectrum is that of independent particles, without local fields or spin–orbit coupling. The free electrons' damping isn't calculated, but taken as 0.1 eV. The transitions between bands are smeared by 0.1 eV, and their lifetimes, which would smooth peaks and dips, are left out.", "A reflectance is a flat surface's at normal incidence, and the colour is that of its mirror reflection in daylight. They and ε are means over polarisations. The film is free-standing and has that mean ε, and the sunlight is AM1.5G. The sphere is far smaller than the wavelength, and a value for a range is a mean over photon energy. The dip is the lowest clear local minimum from 390 to 750 nm, and its place is only rough."], "values": {"unscreened_plasma_energy_of_free_electrons_eV": null, "polarisation_of_plasmon_and_onset": "none, as they are those of the mean ε", "lowest_plasmon_eV": null, "interband_onset_eV": null, "reflectance_percent": {"450 nm": 21, "550 nm": 25, "633 nm": 23, "650 nm": 22}, "permittivity_at_633_nm": {"ε1": 3.6, "ε2": 5.1}, "dip_in_reflectance": {"wavelength_nm": 420, "reflectance_percent": 16}, "interband_ε2": {"0.5 eV": 22, "0.75 eV": 13, "1 eV": 8.4, "1.25 eV": 4.9, "1.5 eV": 4.2, "2 eV": 5.2, "3 eV": 2.3, "5 eV": 5.1}, "colour_CIELAB": {"L*": 57, "a*": -7, "b*": 6, "C*": 9}, "sunlight_absorbed_by_an_opaque_piece_percent": 75, "daylight_through_a_10_nm_film_percent": 62, "width_of_hyperbolic_range_eV": 0.36, "absorption_of_a_small_sphere_in_water_um2_per_um3": {"400 to 700 nm": 12, "700 to 1350 nm": 5.4}, "mean_interband_ε2_from_800_to_2500_nm": 9.4}, "structure": {"cell": {"a": 7.104, "b": 7.102, "c": 8.805, "beta": 108.15}, "sites": [["Cs", "4e", 0, 0.0888, 0.25], ["Se", "8f", 0.0656, 0.4223, 0.9066]], "relaxed_in": "r²SCAN+rVV10", "starting_structure": "a calculated one from the Alexandria database"}, "ground_state": {"method": "r²SCAN+rVV10", "program": "dft", "energy_above_hull_meV_per_atom": 10, "magnetic_order": "none"}, "notes_on_the_results": {"notes": ["In this method it is a semimetal, whose few free carriers depend on how the Fermi level is smeared. Their plasma energy comes out about 1.4 eV (2.2 along c, 0.7 perpendicular to the bc plane and 0.4 along b), which is too rough to count as a value, and the plasmon gets none either.", "Up to 8 eV, the mean ε₂ of the transitions between bands has local peaks of 5.4 at 2.1 eV, 3.4 at 3.6 eV and 6.5 at 5.2 eV. It is already over 1 at 0.3 eV, the lowest energy that is looked at, so no onset is given.", "At 633 nm, by axis, ε is 2.7 + 13i at 9° from c, 4.0 + 1.1i nearly perpendicular to the bc plane and 4.2 + 1.1i along b. Depending on the polarisation, the reflectance runs from 12 to 44%, a contrast of 32 points.", "Between 0.5 and 5 eV, a small sphere of it in water absorbs with its most prominent peak at 4.24 eV, where its cross-section for each volume is 32 μm² per μm³ and ε is −1.4 + 4.3i for the polarisation that absorbs most. The sphere's plasmon needs ε₁ near −3.5 and a small ε₂.", "From 5.69 eV to 6.05 eV the crystal is hyperbolic: ε₁ is negative for one polarisation and positive for another, and in both larger in size than ε₂. The loss matters least at 5.84 eV, where ε is −4.3 + 3.9i at 4° from c and 5.6 + 3.2i along b. Its lower end is set by the negative ε₁, and just beyond it ε is −5.2 + 5.3i at 4° from c. Its upper end is set by the negative ε₁, and just beyond it ε is −3.2 + 3.2i along c. The next widest such range is from 6.31 to 6.55 eV."]}, "run_times": {"this_property": ["r²SCAN+rVV10 single point with independent-particle optics (6 atoms, 300 k-points, 99 bands, k·p interpolation between the k-points): 1.7 min on 4 vCPUs (Intel Xeon)."]}}